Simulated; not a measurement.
{"formula": "MgF2", "space_group": "P4_2/mnm", "property": "band gap under pressure", "method": {"name": "r²SCAN, from cells of slightly less and more volume with the shape and atoms relaxed, at 0 K", "program": "dft", "known_error": "In our tests of r²SCAN on nine mostly stiff crystals without moments, the gap's dE/d ln V was on average 1.0 eV from the measured one and its dE/dP 7 meV per GPa, though a soft crystal's error per GPa can be many times that."}, "notes": ["The remaining notes are on the crystal's structure and ground state.", "The gap of a halide in r²SCAN is typically 25 to 35% too narrow, by our tests."], "values": {"gap_slope_with_pressure_meV_per_GPa": 66.4, "gap_slope_with_log_volume_eV": -6.95, "least_direct_gap_slope_with_log_volume_eV": -6.95, "hydrostatic_bulk_modulus_GPa": 105}, "measured": ["The measured bulk modulus is 101.9 GPa, at 298 K, by ultrasonic pulse superposition, on a single crystal (Jones, thesis, 1976).", "Crystals usually soften as they warm, so a modulus that is measured at room temperature tends to lie below the true one at 0 K.", "Measured: bulk modulus 100.99 GPa (rutile, single crystal, 298 K, adiabatic, Hill average from single-crystal constants, ultrasonic pulse).", "Measured: bulk modulus 100.13 GPa (rutile, single crystal, 293 K, isothermal, Hill average from single-crystal constants, ultrasonic pulse).", "Measured: bulk modulus 101.9 GPa (adiabatic)."], "structure": {"cell": {"a": 4.622, "c": 3.047}, "sites": [["Mg", "2a", 0, 0, 0], ["F", "4f", 0.3029, 0.3029, 0]], "relaxed_in": "r²SCAN", "starting_structure": "a measured one from the Crystallography Open Database"}, "ground_state": {"method": "r²SCAN", "program": "dft", "energy_above_hull_meV_per_atom": 0, "band_gap_eV": 8.07, "magnetic_order": "none"}, "notes_on_the_results": {"notes": ["With 2% less and more volume (steps of 0.02 in ln V), and the shape and atoms relaxed, the pressure changes by +2.19 and −2.00 GPa, which is a bulk modulus of 105 GPa. Each 1% of volume changes a by 0.36% and c by 0.28%.", "The r²SCAN gap changes by +141 meV when squeezed and by −137 meV when stretched, so dE/d ln V is −6.95 eV and dE/dP is 66.4 meV per GPa.", "The gap stays direct, so the least direct gap has nearly the same slope."]}, "run_times": {"this_property": ["r²SCAN relaxation in a fixed cell, 5 runs (6 atoms, 588 k-points): from 5 s (1 step) to 16 s (3 steps) on 4 vCPUs, summing to 47 s.", "r²SCAN single point with band energies, 3 runs (6 atoms, bands at 60 k-points): from 4 s (144 k-points) to 4 s (128 k-points) on 4 vCPUs, summing to 12 s.", "Together these used 3.9 vCPU-minutes."]}}